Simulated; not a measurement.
{"formula": "CuBe2GaSe4", "space_group": "I-42m", "property": "piezoelectric response", "method": {"name": "r²SCAN, from the Berry phases and stresses of strained cells, the Born charges and the vibrations at Γ, at 0 K", "program": "dft", "known_error": "In our tests of r²SCAN on three crystals like wurtzite, d₃₃ was 2 to 20% from the measured one, and a soft crystal's coefficients, or those whose electrons' and atoms' parts largely cancel, can be much further off."}, "notes": ["The coefficients are the independent ones of one domain, in Voigt's notation, with x along a and y in the plane of a and b. e is for a held strain, and d for a free crystal.", "The remaining notes are on the crystal's structure and ground state.", "r²SCAN puts Cu's and Ag's filled d levels too high, so such a compound's gap is typically 0.6 to 1.1 eV too narrow, and can close."], "caution": "Some of these results are doubtful; see the notes after them.", "values": {"largest_longitudinal_e_C_per_m2": 0.18, "largest_longitudinal_d_pC_per_N": 1.7, "largest_shear_d_pC_per_N": 3.4, "size_of_hydrostatic_d_pC_per_N": 0.0, "largest_longitudinal_g_mV_m_per_N": 20.3, "largest_thickness_coupling_k2_percent": 0.3, "largest_shear_thickness_coupling_k2_percent": 0.8, "largest_clamped_film_e31f_C_per_m2": 0.19, "largest_harvesting_figure_GPa": 0.4, "e_C_per_m2": {"e14": -0.19, "e36": -0.1}, "d_pC_per_N": {"d14": -3.4, "d36": -1.9}, "elastic_constants_GPa": {"C11": 113, "C12": 55.0, "C13": 57.1, "C33": 116, "C44": 55.1, "C66": 53.8}}, "structure": {"cell": {"a": 5.37, "c": 10.769}, "sites": [["Cu", "2a", 0, 0, 0], ["Be", "4d", 0, 0.5, 0.25], ["Ga", "2b", 0, 0, 0.5], ["Se", "8i", 0.248, 0.248, 0.1355]], "relaxed_in": "r²SCAN", "starting_structure": "a calculated one, made by putting other elements into a structure from the Materials Project or the Crystallography Open Database and relaxing it with the learned potential PET-OMat"}, "ground_state": {"method": "r²SCAN", "program": "dft", "energy_above_hull_meV_per_atom": 26, "magnetic_order": "none"}, "notes_on_the_results": {"notes": ["The longitudinal e is largest in size along (x, y, z) = (0.58, 0.58, 0.58), at −0.18 C/m². Of that, −0.75 comes from the electrons with the atoms held, and +0.57 from the atoms' shifts.", "A plate's most nearly longitudinal thickness vibration has a coupling k² of up to 0.3%, with the plate's normal along (x, y, z) = (0.59, 0.59, 0.56). Along it, the static permittivity with the cell held is 9.2, and the stiffness against stretching is 148 GPa. A shear thickness vibration's k² is up to 0.8%, with the normal along the lattice's [110]. Its motion is along (x, y, z) = (0.00, 0.00, 1.00), with an e of 0.19 C/m² in size and a stiffness at zero field of 55.1 GPa. The static permittivity along that normal is 9.1.", "In a film that its substrate holds in the plane, the transverse coefficient e₃₁,f, which is the charge on its faces for a stretch in the plane, is up to 0.19 C/m² in size, with the film's normal along a. With that normal, e₃₁,f is −0.19 C/m² for a stretch along (x, y, z) = (0.00, 0.71, 0.71), against +0.19 for one across that. Of the −0.19, −0.66 comes from the electrons with the atoms held, and +0.47 from the atoms' shifts. The harvesting figure e₃₁,f²/ε is up to 0.4 GPa, with the normal along a, where the film's relative permittivity is 9.1.", "In size, the largest longitudinal d is 1.7 pC/N, along (x, y, z) = (0.58, 0.58, 0.58). The largest voltage coefficient g of a plate with electrodes on its faces, which is d over the free crystal's permittivity, both along its normal, is 20.3 mV m/N, along (x, y, z) = (0.58, 0.58, 0.57). The largest shear coefficient of any cut is 3.4 pC/N in size, with the field along a, and the shear in the plane normal to the field. The crystal isn't polar, so an equal pressure on all sides gives no polarisation.", "The electrons' and the atoms' parts largely cancel, so e and the figures that follow from it are rough."]}, "run_times": {"this_property": ["r²SCAN DFPT Γ-point phonons, permittivity and Born charges with their ground state (8 atoms, 5×5×5 k-mesh, further k-points of its own for the field's response): 40 s on 16 vCPUs (AMD EPYC).", "r²SCAN single point with Berry-phase polarisation, 5 runs (8 atoms, 5×5×5 k-mesh): 22 to 34 s each on 4 vCPUs (AMD EPYC), summing to 2.3 min.", "Together these used 20 vCPU-minutes."]}}